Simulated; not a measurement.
{"formula": "U3O7S", "space_group": "Pm", "property": "altermagnetism and spin splitting", "method": {"name": "r²SCAN+U (U = 1 eV on uranium)", "program": "dft", "known_error": "Its classing of a given order agreed with a second analysis for all 137 antiferromagnets in our tests, so it is as sure as the calculated order and structure."}, "notes": ["These values belong to the calculated collinear order, which may well not be the real one, and another order would have others.", "The values leave out spin–orbit coupling.", "The remaining notes are on the crystal's structure and ground state.", "The moments on uranium are the spins alone, without the orbital moment, which opposes the spin and is usually as large or larger. The real moments on uranium, and their order, may be quite different, or they may vanish.", "In our tests on UO₂, CeO₂ and CeF₃, the gap in r²SCAN+U was about 1 to 3 eV too narrow (against the measured gaps in Chen and Kaltsoyannis, J. Phys. Chem. C 126, 11426, 2022; Lukens et al., Chemical Science, 2023; and Itoh et al., Journal of Luminescence, 2009).", "With spin–orbit coupling a gap in r²SCAN+U is usually too narrow, so it needn't be nearer the real one than the gap without.", "r²SCAN+U can choose the wrong magnetic order, or give one to a crystal that really has none.", "With a U, an order of the f orbitals can distort a crystal far more than it really does."], "values": {"is_altermagnet": false, "largest_spin_moment_within_a_sphere_μB": 0.9}, "structure": {"cell": {"a": 6.841, "b": 4.13, "c": 7.098, "beta": 116.66}, "sites": [["U", "1a", 0, 0, 0], ["U", "1a", 0.2972, 0, 0.5912], ["U", "1a", 0.595, 0, 0.1939], ["O", "1a", 0.2354, 0, 0.8698], ["O", "1a", 0.3064, 0, 0.2751], ["O", "1a", 0.6215, 0, 0.923], ["O", "1a", 0.9451, 0, 0.3101], ["O", "1b", 0.2959, 0.5, 0.5898], ["O", "1b", 0.5816, 0.5, 0.188], ["O", "1b", 0.9947, 0.5, 0.0041], ["S", "1a", 0.7196, 0, 0.5897]], "relaxed_in": "r²SCAN+U (U = 1 eV on uranium)", "starting_structure": "a calculated one, made by putting other elements into a structure from the Materials Project or the Crystallography Open Database and relaxing it with the learned potential PET-OMat"}, "ground_state": {"method": "r²SCAN+U", "program": "dft", "energy_above_hull_meV_per_atom": 155, "magnetic_order": "antiferromagnetic"}, "notes_on_the_results": {"notes": ["In the calculated order, spins are opposed in all of the U1–U2 pairs at 3.75 Å and in all of the U1–U1 pairs at 4.13 Å. An element's sites are numbered as they come in the structure. The real crystal's pattern can be another.", "It isn't an altermagnet, since a translation takes one spin's atoms to the other's, which makes the two spins' bands the same at every k-point. None of the orders that were searched is one.", "The remaining notes are on the crystal's structure and ground state.", "The crystal's relaxation began in space group Amm2 with 11 atoms in the primitive cell, and didn't keep that symmetry."]}}